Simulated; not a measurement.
{"formula": "Sr5As2OS", "space_group": "P4/mmm", "property": "surface energy and band edges", "of": {"face": "(1 1 0)", "termination": "half a plane of Sr, with Sr3As2OS at 1.67 Å beneath it as cut"}, "method": {"name": "r²SCAN+rVV10 on a slab, with HSE06 for the band edges that are marked so", "program": "dft", "known_error": "In our tests on ten faces, ionisation energies were on average 0.4 eV off in HSE06 and 0.8 in r²SCAN, and up to 1.1 and 1.7 too low (MgO), and seven faces' affinities 0.3 and 0.4 eV off on average, and up to 0.9 and 1.2; the surface energy is untested."}, "notes": ["The band edges are the crystal's own, and leave out the face's states in the gap.", "The cut leaves half of one plane on each side, and a face that ends in a whole plane can have very different values.", "The cut breaks 10.7 Sr–As (3.29 to 3.38 Å), 2.7 Sr–O (2.37 Å) and 2.7 Sr–S (3.35 Å) bonds per nm², for the two new faces together.", "The slab is bare and stoichiometric. A learned potential (PET-OMat) chose its cut and starting positions, from which r²SCAN+rVV10 relaxed it, with its middle held. A reconstruction may have been missed.", "The remaining notes are on the crystal's structure and ground state.", "The gap in r²SCAN+rVV10 is typically 20 to 30% too narrow, by our tests."], "caution": "Some of these results are doubtful; see the notes after them.", "values": {"surface_energy_J_per_m2": 0.57, "ionisation_energy_eV": 2.41, "electron_affinity_eV": 0.97, "ionisation_energy_hse06_eV": 2.52, "electron_affinity_hse06_eV": 0.72, "gap_at_face_eV": 1.19, "empty_surface_states_below_conduction_bottom_eV": 0.25, "tensile_surface_stress_averaged_over_directions_N_per_m": 0.8, "outer_atoms_move_out_from_slab_middle_A": {"Sr": -0.18}}, "structure": {"cell": {"a": 4.734, "c": 11.2}, "sites": [["Sr", "1a", 0, 0, 0], ["Sr", "2e", 0, 0.5, 0.5], ["Sr", "2h", 0.5, 0.5, 0.2523], ["As", "2g", 0, 0, 0.2956], ["O", "1d", 0.5, 0.5, 0.5], ["S", "1c", 0.5, 0.5, 0]], "relaxed_in": "r²SCAN+rVV10", "starting_structure": "a calculated one from the Alexandria database", "slab": {"atoms": 54, "thickness_A": 20.1, "surface_cell": {"a": 6.69, "b": 11.2, "gamma": 90.0}}}, "ground_state": {"method": "r²SCAN+rVV10", "program": "dft", "energy_above_hull_meV_per_atom": 66, "magnetic_order": "none"}, "notes_on_the_results": {"notes": ["The lowest of the face's empty states lies only 1.22 eV under the vacuum level, and so may reach well outside the face."]}, "run_times": {"this_property": ["The learned potential PET-OMat, first guess at the structure, which DFT may not use (9 atoms): 8 s on 4 vCPUs (AMD EPYC).", "The learned potential PET-OMat, screening and relaxations of candidate slabs, 4 runs (at most 128 atoms): from 33 s (1 face) to 6.8 min (12 faces) on 16 vCPUs, summing to 9.5 min.", "r²SCAN+rVV10 relaxation in a fixed cell, 11 runs (cell with vacuum): from 16 s (18 atoms, 16 k-points, 6 steps) to 7.3 min (90 atoms, 16 k-points, 7 steps) on 16 vCPUs, summing to 25 min.", "r²SCAN+rVV10 relaxation in a fixed cell (9 atoms, 16 k-points, cell with vacuum, 5 steps): 19 s on 4 vCPUs (AMD EPYC).", "r²SCAN+rVV10 single point, 21 runs: from 9 s (18 atoms, 72 k-points) to 6.8 min (90 atoms, 36 k-points, cell with vacuum) on 16 vCPUs, summing to 31 min.", "r²SCAN+rVV10 single point, 10 runs: from 6 s (9 atoms, 9 k-points, cell with vacuum) to 39 s (36 atoms, 4 k-points, cell with vacuum) on 4 vCPUs, summing to 2.5 min.", "r²SCAN+rVV10 single point with band energies, 3 runs (cell with vacuum): from 16 s (18 atoms, 25 k-points, bands at 17 k-points) to 3.3 min (90 atoms, 9 k-points, bands at 12 k-points) on 16 vCPUs (AMD EPYC), summing to 4.9 min.", "r²SCAN+rVV10 single point with band energies, 2 runs (9 atoms, bands at 1 k-point): 6 s (36 k-points) and 12 s (64 k-points) on 4 vCPUs (AMD EPYC).", "HSE06 single point with band energies (9 atoms, 64 k-points, bands at 1 k-point): 15 s on 16 vCPUs (AMD EPYC).", "HSE06 single point, 5 runs (cell with vacuum): from 13 s (9 atoms, 9 k-points) to 6.3 min (54 atoms, 5 k-points) on 16 vCPUs (AMD EPYC), summing to 12 min.", "Together these used 22 vCPU-hours.", "These runs were for 6 cuts of its faces together."]}}